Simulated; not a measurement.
{"formula": "Ca2RhPdSn4", "space_group": "Amm2", "property": "plasma frequency and Fermi velocity", "method": {"name": "r²SCAN", "program": "The DFT code and BoltzTraP2 26.3.1", "known_error": "In our tests on 28 metals, its plasma frequencies missed the measured ones by 13% in the median and were mostly too high, most of all in the magnets Fe and FeSn, at 1.7 and 2.6 times the measured."}, "notes": ["BoltzTraP2 interpolated the bands from 1304 irreducible k-points. The sums over the Fermi surface are at 300 K, without spin–orbit coupling. The plasma frequency is Drude's, unscreened. All electrons are taken to have one mean free path λ, which isn't calculated. Correlations that make electrons heavier are left out."], "structure": {"cell": {"a": 7.496, "b": 4.399, "c": 11.013}, "sites": [["Ca", "2a", 0, 0, 0], ["Ca", "2b", 0.5, 0, 0.1345], ["Rh", "2a", 0, 0, 0.2744], ["Pd", "2b", 0.5, 0, 0.859], ["Sn", "4c", 0.2005, 0, 0.7108], ["Sn", "4c", 0.2935, 0, 0.4224]], "relaxed_in": "r²SCAN", "starting_structure": "a calculated one from the Open Quantum Materials Database"}, "values": {"plasma_frequency_eV": 4.52, "rms_fermi_velocity_1e5_m_per_s": 6.94, "resistivity_times_mean_free_path_1e-16_ohm_m2": 17.3, "lowest_plasma_frequency_eV": 4.06, "highest_plasma_frequency_eV": 4.89, "resistivity_times_mean_free_path_along_best_axis_1e-16_ohm_m2": 14.4, "resistivity_times_mean_free_path_along_worst_axis_1e-16_ohm_m2": 21.8}, "ground_state": {"method": "r²SCAN", "program": "dft", "energy_above_hull_meV_per_atom": 1, "magnetic_order": "none"}, "notes_on_the_results": {"notes": ["The plasma frequency is 4.89 eV along a, 4.58 along b and 4.06 along c, with a root mean square of 4.52. On their own k-mesh, these sums have 0.37 states per eV and atom at the Fermi level.", "The resistivity times λ is 14.4 × 10⁻¹⁶ Ω m² along a, 17.4 along b and 21.8 along c, with a harmonic mean of 17.3."]}, "run_times": {"this_property": ["r²SCAN single point with band energies (8 atoms, 240 k-points, bands at 90 k-points): 38 s on 4 vCPUs (AMD EPYC).", "r²SCAN single point with band energies, 6 runs (8 atoms, 240 k-points): from 21 s (bands at 228 k-points) to 62 s (bands at 1,304 k-points) on 16 vCPUs (AMD EPYC), summing to 3.2 min.", "BoltzTraP2, band interpolation and Boltzmann transport, 4 runs (8 atoms, 4 bands): from 5 s (90 irreducible k-points) to 12 s (1,304 irreducible k-points) on 4 vCPUs (Intel Xeon), summing to 30 s.", "Together these used 56 vCPU-minutes."]}}